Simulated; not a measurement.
{"formula": "SrCaSbF2", "space_group": "I4mm", "property": "Bader charges", "method": {"name": "r²SCAN, with Bader's analysis of the density", "program": "our DFT code", "known_error": "In our tests on over 100 crystals, our DFT code's and VASP's mean charges of an element differed by 0.01 e in the median, and by about 0.3 e at most, in perchlorates, where our DFT code's match a calculation with all the electrons."}, "notes": ["A Bader charge is not an oxidation state: in a salt it's usually smaller, and in an alloy it also counts how the atoms share the space.", "Our own script averages the atoms' charges, and gives any maximum of the density on a bond between two like atoms of a non-metal or metalloid to those atoms.", "Electrons between the atoms, as in an electride, count as an atom's unless the density has a maximum there.", "The values leave out spin–orbit coupling."], "structure": {"cell": {"a": 3.916, "c": 13.882}, "sites": [["Sr", "2a", 0, 0, 0], ["Ca", "2a", 0, 0, 0.3022], ["Sb", "2a", 0, 0, 0.6548], ["F", "4b", 0, 0.5, 0.3929]], "relaxed_in": "r²SCAN", "starting_structure": "a calculated one from the Alexandria database"}, "values": {"mean_charges_e": {"Sr": 1.56, "Ca": 1.58, "Sb": -1.41, "F": -0.87}, "mean_basin_volumes_Å3": {"Sr": 17.9, "Ca": 13.2, "Sb": 47.5, "F": 13.9}}, "ground_state": {"method": "r²SCAN", "program": "our DFT code", "energy_above_hull_meV_per_atom": 39, "magnetic_order": "none"}, "run_times": {"this_property": ["Our DFT code, r²SCAN single point with Bader charges (5 atoms, 800 k-points): 18 s on 4 vCPUs (Intel Xeon)."]}}